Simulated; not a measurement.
{"formula": "AuPS2", "space_group": "Cm", "property": "Bader charges", "method": {"name": "r²SCAN+rVV10, with Bader's analysis of the density", "program": "our DFT code", "known_error": "In our tests on over 100 crystals, our DFT code's and VASP's mean charges of an element differed by 0.01 e in the median, and by about 0.3 e at most, in perchlorates, where our DFT code's match a calculation with all the electrons."}, "notes": ["Sites are numbered by element in the order of the structure's list, and are given only where an element's atoms differ by 0.05 e or more.", "A Bader charge is not an oxidation state: in a salt it's usually smaller, and in an alloy it also counts how the atoms share the space.", "Our own script averages the atoms' charges, and gives any maximum of the density on a bond between two like atoms of a non-metal or metalloid to those atoms.", "The values leave out spin–orbit coupling."], "caution": "The crystal's structure or ground state is in some doubt; see the notes after the results.", "values": {"mean_charges_e": {"Au": 0.18, "P": 1.15, "S": -0.67}, "charges_of_unlike_sites_e": {"S1": -0.86, "S2": -0.47}, "mean_basin_volumes_Å3": {"Au": 21.8, "P": 12.4, "S": 26.2}}, "structure": {"cell": {"a": 11.543, "b": 3.591, "c": 4.294, "beta": 103.3}, "sites": [["Au", "2a", 0, 0, 0], ["P", "2a", 0.4394, 0, 0.2854], ["S", "2a", 0.282, 0, 0.3755], ["S", "2a", 0.5781, 0, 0.7058]], "relaxed_in": "r²SCAN+rVV10", "starting_structure": "a calculated one from the Alexandria database"}, "ground_state": {"method": "r²SCAN+rVV10", "program": "our DFT code", "energy_above_hull_meV_per_atom": 18, "magnetic_order": "none"}, "notes_on_the_results": {"notes": ["The remaining notes are on the crystal's structure and ground state.", "At its size, the gap in r²SCAN+rVV10 is typically 20 to 40% too narrow, by our tests, and can be under half the real one."]}, "run_times": {"this_property": ["Our DFT code, r²SCAN+rVV10 single point with Bader charges (4 atoms, 450 k-points): 15 s on 4 vCPUs (AMD EPYC)."]}}